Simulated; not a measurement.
{"formula": "K2AgMgBr5", "space_group": "Cmc2_1", "property": "orbital make-up of the electronic states", "method": {"name": "r²SCAN+rVV10, with Löwdin's projections of the states", "program": "our DFT code", "known_error": "In our tests on 61 crystals, our DFT code and VASP agreed within 0.05 eV on a centre and 1 point on a share nine times in ten, but another choice of orbitals often changes a share by 10 to 60% of itself, and typically moves a centre by 0.1 eV, or by 0.3 for an early metal's d and 0.7 for a metal's p."}, "notes": ["Our DFT code projects the states on free atoms' orbitals, made orthogonal by Löwdin's method, and our own script averages over energy, so counts and shares are approximate.", "A shell's centre is the mean energy of the middle 80% of its filled states, over all its element's atoms, and its marks are the means around their 10% and 90% points. Its count includes its share of the bonds, so a formally empty shell has one too.", "Energies are from the valence-band top, and states are counted down to −12 eV, or −17 for K 3p and Br 4p. A shell may have gaps between its marks, so its centre is a mean and needn't be a level. Weight in a distant band can pull a mark far out, and the centre too.", "The shares of the highest filled and the lowest empty state are means over any states that are degenerate with them. Those within 0.3 eV can differ, since a flatter band nearby can outweigh that state.", "These states are calculated without spin–orbit coupling, which would split Br 4p.", "The remaining notes are on the crystal's structure and ground state.", "r²SCAN+rVV10 puts Cu's and Ag's filled d levels too high, so such a compound's gap is typically 1 to 2 eV too narrow, and can close."], "caution": "Some of these results are doubtful; see the notes after them.", "structure": {"cell": {"a": 4.337, "b": 19.261, "c": 12.506}, "sites": [["K", "4a", 0, 0.1075, 0], ["K", "4a", 0, 0.1287, 0.3746], ["Ag", "4a", 0, 0.2307, 0.7059], ["Mg", "4a", 0, 0.4081, 0.1589], ["Br", "4a", 0, 0.0388, 0.7339], ["Br", "4a", 0, 0.3153, 0.3315], ["Br", "4a", 0, 0.2951, 0.0464], ["Br", "4a", 0, 0.3664, 0.6883], ["Br", "4a", 0, 0.4794, 0.9838]], "relaxed_in": "r²SCAN+rVV10", "starting_structure": "a calculated one from the Alexandria database"}, "values": {"filled_shells": {"K 3p": {"electrons_per_atom": 6.0, "centre_eV": -12.18, "lower_mark_eV": -12.2, "upper_mark_eV": -12.1}, "Ag 4d": {"electrons_per_atom": 9.9, "centre_eV": -1.93, "lower_mark_eV": -3.0, "upper_mark_eV": -0.3}, "Br 4p": {"electrons_per_atom": 5.7, "centre_eV": -1.78, "lower_mark_eV": -3.3, "upper_mark_eV": -0.5}}, "shares_within_0.3_eV_of_the_valence_band_top_percent": {"Br 4p": 64, "Ag 4d": 34, "the rest": 2}, "shares_within_0.3_eV_of_the_conduction_band_bottom_percent": {"Br 4p": 13, "the rest": 87}, "shares_of_the_highest_filled_state_percent": {"Br 4p": 63, "Ag 4d": 36, "the rest": 1}, "shares_of_the_lowest_empty_state_percent": {"Br 4p": 10, "the rest": 90}}, "ground_state": {"method": "r²SCAN+rVV10", "program": "our DFT code", "energy_above_hull_meV_per_atom": 31, "magnetic_order": "none"}, "notes_on_the_results": {"notes": ["The highest energy at which K 3p holds most of the states is −11.99 eV, and the next band begins 7.90 eV above that.", "The rest of the states lies in shells that aren't named, such as most elements' outer s, or in no orbital, as between the atoms. At the conduction-band bottom it is so large that the named shells are a poor description. Most metals' empty p shells aren't projected on, so their neighbours' counts and shares take in part of that weight.", "The remaining notes are on the crystal's structure and ground state.", "The crystal's relaxation moved far from the starting structure."]}, "run_times": {"this_property": ["Our DFT code, r²SCAN+rVV10 single point with density of states (18 atoms, 108 k-points, 845-point k-mesh for the density of states): 2.2 min on 16 vCPUs (Intel Xeon)."]}}